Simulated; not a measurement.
{"film": "amorphous In–Ga oxide (In:Ga = 1:1)", "defect": "an oxygen vacancy", "method": "Plane-wave PAW DFT in VASP 6.6.1, with the potentials In_d, Ga_d_GW, Zn, O and H, at 450 eV, in a periodic amorphous cell of about 72 metal atoms, made self-consistent at the one k-point (¼, ¼, ¼). Each run begins with a rough one in PBEsol, which in a charged cell gives a BRMIX warning, as it starts from neutral atoms. Every run is a single point at a structure that r²SCAN relaxed in our DFT code, in a cell that a learned potential had quenched. A defect's structure is a minimum from a search about one site. It needn't be the lowest there, nor its charge the stable one. The cell has one defect for about 100 O, and a uniform background cancels any charge. Its O are matched to the perfect film's by the least movement, which also names any vacant site, and a distance from the defect is from the nearest of that site and its H. r²SCAN and LAK are meta-GGAs, and HSE06 is a screened hybrid. A hyperfine coupling, as ESR or ENDOR sees it, is between the cell's one unpaired electron and a nucleus, with the atoms at rest, scalar relativity and no spin–orbit coupling. It has an isotropic (Fermi contact) part and a dipolar one, and its principal values include both. The core's polarisation is included for O, and left out for the metals. The nuclear g-factors are 5.586 for ¹H, −0.758 for ¹⁷O, 1.231 for ¹¹⁵In, 1.344 for ⁶⁹Ga and 0.350 for ⁶⁷Zn, from PySCF's table. An atom's spin is that within its own sphere, so the atoms' spins add up to less than one, and H's small sphere holds only about 37% of a neutral H atom's. The spread is the share of the atoms over which the spin lies, by the participation ratio of their spins' sizes. The pattern's standard deviation is that in field of all the ESR lines together, resolved splittings included, from the couplings of all the cell's In, Ga and H, taken as those isotopes, over all directions, at a g of 2 and in a much greater field. It isn't one line's width, and where one nucleus gives most of it, ESR may see separate lines. In, Ga and Zn count as bonded to O within 2.65, 2.35 and 2.5 Å, and to H within 2.45, 2.2 and 2.25, and H to O within 1.3.", "film's_making": "The film is modelled by 8 cubic, periodic and stoichiometric cells of 180 atoms, with no surface and no hydrogen of their own. A learned potential cooled each from a melt, at 10 K/ps from 1,900 to 700 K, at no pressure. r²SCAN relaxed the cells to zero pressure, though a cube keeps a shear stress of about 1 GPa, and aged them: it put a vacancy (neutral, and +2) or a proton at each O, or a hydride beside each metal atom, relaxed, undid that and relaxed again, and kept any form that was over 0.04 eV lower with no O–O or metal–metal bond. A wider search can still find lower ones. A sputtered or ALD film isn't made so, and its structure may differ.", "known_errors": "Such a form is almost never the stable one, and many sites have none. Of about 2,100, 99% lay over the mean of the two neighbouring charges in HSE06, and a neutral H atom by 1.7 to 3.2 eV. In eight small radicals in r²SCAN, each element's largest principal values were on average within 3% of those of PySCF with all electrons. In another, whose spin lies in a p orbital of O, r²SCAN's isotropic part there was 50% too large, and HSE06's 4%. At a Zn with spin in its d shell, the core's term that is left out can exceed the isotropic coupling. In six defects' cells in r²SCAN, four k-points moved the largest isotropic coupling by at most 3%, though in three the gap closed, so a larger cell, which wasn't tried, might not hold the electron so. LAK's and HSE06's values are at r²SCAN's structure, and would differ at their own. No second code has repeated a film.", "lab_check": "Against the largest principal values at ten nuclei, of interstitial Zn in ZnSe, H in CaF₂, muonium in MgO and the radicals ZnH, GaO and InO, HSE06's median miss was 5%, with eight within 30%, which passes our bars of 15% and three quarters. r²SCAN's was 5%, and LAK's 6%. But the only Ga and In among them, in GaO and InO, were 46 and 68% too small in HSE06, 30 and 44% in r²SCAN, and 10 and 12% in LAK. We found no measured coupling of a vacancy, or in a film.", "series": "Hyperfine couplings: oxygen vacancies in amorphous In–Ga oxide (In:Ga = 1:1)", "cell": {"name": "cell 4, site 163", "atoms_with_no_defect": "In36 Ga36 O108", "side_Å": 13.31, "film's_density_g/cm³": 6.02}, "charge": "+1", "metals_about_the_vacant_site_in_the_perfect_film": "In3", "atoms_within_4_Å_of_the_defect_or_described_below,_by_their_numbers_in_this_cell,_xyz_in_Å": "the vacant site: 0.00 0.00 0.00; In 4: -1.04 -1.67 0.01; In 3: -0.33 1.44 -1.39; O 99: 1.70 0.57 1.48; In 2: -0.38 1.20 2.09; O 122: -1.36 2.11 0.40; O 123: 0.39 -2.35 -1.35; O 156: 1.26 0.44 -2.46; O 157: -2.85 -0.91 0.60; Ga 58: 1.42 -1.38 -2.53; O 136: -2.34 0.96 -2.00; O 142: -1.34 -0.43 2.92; O 172: -0.48 -2.88 1.57; In 23: 3.02 -1.01 1.35; In 30: -3.50 0.93 -0.05; O 72: 2.22 2.87 -0.21; Ga 55: 2.38 2.33 1.52; O 82: 2.43 -2.82 0.74; O 160: 0.88 2.74 2.56; In 8: -2.11 4.29 0.26", "electrons": "one more than O²⁻, OH⁻, H⁻ and H₂ need", "energy_over_the_mean_of_the_two_neighbouring_charges'_forms_in_HSE06_in_dft,_which_is_positive_if_this_form_is_never_the_stable_one_eV": 0.7, "spin's_spread": {"r²SCAN": 0.065, "LAK": 0.061, "HSE06": 0.056}, "atom_with_the_most_spin_in_its_sphere": {"r²SCAN": "In 4", "LAK": "In 4", "HSE06": "In 4"}, "nuclei,_which_are_any_H_and_the_atoms_with_the_most_spin_or_contact_density": [{"nucleus": "¹¹⁵In of atom 4", "neighbours": "O at 2.05, 2.05, 2.08 and 2.25 Å; nearest metal Ga at 3.03 Å", "from_the_defect_Å": 1.97, "in_the_perfect_film": "O at 2.05, 2.05, 2.08, 2.10 and 2.22 Å; nearest metal Ga at 3.00 Å", "moved_from_there_Å": 0.08, "spin_in_s,_p_and_d": {"r²SCAN": "0.064 0.052 0.011", "LAK": "0.068 0.057 0.010", "HSE06": "0.073 0.051 0.013"}, "isotropic_coupling_MHz": {"r²SCAN": 1972, "LAK": 1949, "HSE06": 2042}, "principal_values_MHz": {"r²SCAN": [1913, 1919, 2083], "LAK": [1886, 1889, 2071], "HSE06": [1980, 1985, 2159]}}, {"nucleus": "¹¹⁵In of atom 3", "neighbours": "O at 2.04, 2.16, 2.16 and 2.17 Å; nearest metal Ga at 3.41 Å", "from_the_defect_Å": 2.03, "in_the_perfect_film": "O at 2.04, 2.06, 2.16, 2.22 and 2.25 Å; nearest metal In at 3.24 Å", "moved_from_there_Å": 0.04, "spin_in_s,_p_and_d": {"r²SCAN": "0.046 0.025 0.006", "LAK": "0.047 0.027 0.006", "HSE06": "0.052 0.026 0.007"}, "isotropic_coupling_MHz": {"r²SCAN": 1421, "LAK": 1311, "HSE06": 1473}, "principal_values_MHz": {"r²SCAN": [1387, 1393, 1483], "LAK": [1273, 1280, 1379], "HSE06": [1437, 1443, 1541]}}, {"nucleus": "¹⁷O of atom 122", "neighbours_(and_how_many_O_each_metal_has)": "In at 2.16 Å (5 O), In at 2.17 Å (4 O), In at 2.31 Å (6 O), In at 2.48 Å (6 O)", "from_the_defect_Å": 2.54, "in_the_perfect_film": "In at 2.16 Å (6 O), In at 2.25 Å (5 O), In at 2.29 Å (5 O), In at 2.32 Å (6 O)", "moved_from_there_Å": 0.19, "spin_in_s,_p_and_d": {"r²SCAN": "0.008 0.048 0.000", "LAK": "0.008 0.052 0.000", "HSE06": "0.009 0.047 0.000"}, "isotropic_coupling_MHz": {"r²SCAN": -72.3, "LAK": -71.4, "HSE06": -77.3}, "principal_values_MHz": {"r²SCAN": [-62.4, -63.3, -91.3], "LAK": [-62.0, -62.2, -89.9], "HSE06": [-66.7, -67.8, -97.3]}}, {"nucleus": "¹⁷O of atom 157", "neighbours_(and_how_many_O_each_metal_has)": "In at 2.05 Å (6 O), In at 2.05 Å (4 O), In at 2.14 Å (7 O), Ga at 2.25 Å (5 O)", "from_the_defect_Å": 3.05, "in_the_perfect_film": "In at 2.06 Å (6 O), In at 2.08 Å (5 O), In at 2.12 Å (7 O), Ga at 2.22 Å (5 O)", "moved_from_there_Å": 0.02, "spin_in_s,_p_and_d": {"r²SCAN": "0.006 0.050 0.000", "LAK": "0.006 0.053 0.000", "HSE06": "0.007 0.050 0.000"}, "isotropic_coupling_MHz": {"r²SCAN": -57.3, "LAK": -58.6, "HSE06": -60.5}, "principal_values_MHz": {"r²SCAN": [-47.5, -47.7, -76.8], "LAK": [-48.8, -49.0, -78.1], "HSE06": [-50.4, -50.5, -80.5]}}, {"nucleus": "¹¹⁵In of atom 2", "neighbours": "O at 2.05, 2.06, 2.16, 2.25 and 2.42 Å; nearest metal Ga at 3.04 Å", "from_the_defect_Å": 2.44, "in_the_perfect_film": "O at 2.06, 2.09, 2.11, 2.25 and 2.29 Å; nearest metal Ga at 2.98 Å", "moved_from_there_Å": 0.37, "spin_in_s,_p_and_d": {"r²SCAN": "0.007 0.002 0.001", "LAK": "0.006 0.000 0.001", "HSE06": "0.008 0.003 0.001"}, "isotropic_coupling_MHz": {"r²SCAN": 230, "LAK": 168, "HSE06": 223}, "principal_values_MHz": {"r²SCAN": [225, 227, 240], "LAK": [162, 165, 177], "HSE06": [216, 218, 234]}}, {"nucleus": "¹¹⁵In of atom 8", "neighbours": "O at 2.07, 2.13, 2.14, 2.31, 2.40 and 2.44 Å; nearest metal In at 3.11 Å", "from_the_defect_Å": 4.79, "in_the_perfect_film": "O at 2.09, 2.14, 2.15, 2.16, 2.41 and 2.43 Å; nearest metal In at 3.09 Å", "moved_from_there_Å": 0.03, "spin_in_s,_p_and_d": {"r²SCAN": "0.004 0.003 0.001", "LAK": "0.004 0.003 0.001", "HSE06": "0.004 0.003 0.001"}, "isotropic_coupling_MHz": {"r²SCAN": 124, "LAK": 101, "HSE06": 109}, "principal_values_MHz": {"r²SCAN": [120, 120, 133], "LAK": [96, 97, 110], "HSE06": [104, 104, 118]}}], "ESR_pattern's_standard_deviation_mT": {"whole": {"r²SCAN": 251.4, "LAK": 242.3, "HSE06": 260.0}, "without_the_nucleus_that_adds_most": {"r²SCAN": 149.0, "LAK": 136.5, "HSE06": 153.8}}, "run_times": ["r²SCAN single point with spin, and hyperfine couplings, in VASP (179 atoms): 1,494 s on 16 vCPUs (Intel Xeon).", "LAK single point with spin, and hyperfine couplings, in VASP (179 atoms): 2,610 s on 16 vCPUs (AMD EPYC).", "HSE06 single point with spin, and hyperfine couplings, in VASP (179 atoms): 3,785 s on 32 vCPUs (Intel Xeon)."]}